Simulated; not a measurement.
{"formula": "BaSrTiO4", "space_group": "I4mm", "property": "Seebeck coefficient against doping and temperature", "of": {"carriers": "electrons"}, "method": {"name": "Boltzmann equation at a constant relaxation time, on HSE06's bands with spin–orbit coupling, as our own script fitted them to its levels and r²SCAN's", "program": "The DFT code and BoltzTraP2 26.3.1", "known_error": "In our only tests with gaps over 1 eV in r²SCAN, on three oxides and TiCoSb, whose gaps reach 2.2 eV, it fell short of all 14 measured coefficients, typically by a third."}, "notes": ["BoltzTraP2 interpolated the bands from 229 k-points that symmetry leaves distinct, and misses further points near the edges by about 1 meV.", "Each mass is that of one parabolic band with as many electrons and the same conductivity or Seebeck coefficient.", "While one sign of carrier conducts, the coefficient depends on how the relaxation time changes with energy, and not on its length. The second set of values has scattering in proportion to the density of states, which in doped crystals missed measurements by more, nearly always falling short, and sometimes had the wrong sign.", "The highest power factor is sought among the dopings of 10¹⁷ to 10²¹ per cm³ that give the coefficient the carriers' own sign, and leave the Fermi level within 0.5 eV of the gap.", "Doping only moves the Fermi level in the static crystal's bands, which is crude at 10²¹ per cm³. Phonon drag and polarons are left out, and whether the crystal can be so doped or so heated isn't calculated.", "The remaining notes are on the crystal's structure and ground state.", "The gap in r²SCAN is typically 20 to 30% too narrow, by our tests."], "caution": "Some of these results are doubtful; see the notes after them.", "values": {"net_doping_per_cm3": [1e+18, 1e+19, 1e+20, 1e+21], "seebeck_coefficient_microvolt_per_K": {"300 K": [-540, -342, -146, -20], "600 K": [-600, -402, -204, -40], "900 K": [-635, -437, -239, -60]}, "seebeck_coefficient_with_scattering_by_density_of_states_microvolt_per_K": {"300 K": [-533, -335, -142, -15], "600 K": [-594, -396, -198, -31], "900 K": [-627, -429, -231, -48]}, "seebeck_coefficient_by_axis_microvolt_per_K": {"a": {"300 K": [-540, -342, -146, -20], "600 K": [-600, -402, -204, -40], "900 K": [-635, -437, -239, -60]}, "c": {"300 K": [-452, -254, -55, -56], "600 K": [-508, -309, -110, -172], "900 K": [-584, -430, -271, -587]}}, "conductivity_over_relaxation_time_1e18_per_ohm_m_s": {"300 K": [0.042, 0.42, 4.2, 36], "600 K": [0.041, 0.41, 4.1, 35], "900 K": [0.04, 0.4, 3.9, 35]}, "conductivity_over_relaxation_time_by_axis_1e18_per_ohm_m_s": {"a": {"300 K": [0.064, 0.63, 6.3, 54], "600 K": [0.062, 0.62, 6.1, 53], "900 K": [0.06, 0.6, 5.9, 52]}, "c": {"300 K": [3.1e-05, 0.00029, 0.0016, 0.0024], "600 K": [1.5e-05, 0.00014, 0.001, 0.0034], "900 K": [9.6e-06, 9.8e-05, 0.00082, 0.014]}}, "fermi_level_above_the_conduction_band_bottom_eV": {"300 K": [-0.11, -0.05, 0.03, 0.33], "600 K": [-0.25, -0.13, 0.0, 0.33], "900 K": [-0.42, -0.24, -0.04, 0.32]}, "conductivity_mass_in_electron_masses": {"300 K": [0.67, 0.67, 0.67, 0.78], "600 K": [0.69, 0.69, 0.69, 0.79], "900 K": [0.71, 0.71, 0.71, 0.81]}, "seebeck_mass_in_electron_masses": {"300 K": [1.4, 1.4, 1.3, 0.65], "600 K": [1.1, 1.1, 1.1, 0.67], "900 K": [1.0, 1.0, 0.96, 0.68]}, "highest_power_factor_over_relaxation_time_1e10_W_per_m_K2_s": {"300 K": 9.1, "600 K": 18, "900 K": 25}, "doping_at_that_power_factor_per_cm3": {"300 K": 8e+19, "600 K": 2e+20, "900 K": 2e+20}, "seebeck_coefficient_at_that_power_factor_microvolt_per_K": {"300 K": -168, "600 K": -169, "900 K": -171}, "gap_of_these_bands_eV": 3.4}, "structure": {"cell": {"a": 3.95, "c": 13}, "sites": [["Ba", "2a", 0, 0, 0], ["Sr", "2a", 0, 0, 0.2888], ["Ti", "2a", 0, 0, 0.6498], ["O", "2a", 0, 0, 0.4952], ["O", "2a", 0, 0, 0.8003], ["O", "4b", 0, 0.5, 0.1524]], "relaxed_in": "r²SCAN", "starting_structure": "a calculated one from the Alexandria database"}, "ground_state": {"method": "r²SCAN", "program": "dft", "energy_above_hull_meV_per_atom": 24, "magnetic_order": "none"}, "notes_on_the_results": {"notes": ["The bands are r²SCAN's, corrected by a fit to HSE06's own levels at 55 k-points. Near the edges the fit misses a point that is left out of it by about 2 meV, on average.", "The bands have a gap of 3.40 eV, against a gap of 2.32 eV in r²SCAN with spin–orbit coupling.", "Within 0.3 eV of their bottom, the conduction bands have minima at Γ (one valley).", "The values without an axis are for grains of all orientations side by side. It can conduct under 5% as well along c as it does at best, so the coefficient there is of little use."]}, "run_times": {"this_property": ["r²SCAN+SOC single point with band energies, 3 runs (7 atoms, 100 k-points): from 5 s (bands at 48 k-points) to 11 s (bands at 148 k-points) on 16 vCPUs (AMD EPYC), summing to 22 s.", "r²SCAN+SOC single point with band energies, 2 runs (7 atoms, 100 k-points): 21 s (bands at 5 k-points) and 29 s (bands at 12 k-points) on 4 vCPUs (Intel Xeon).", "Gaussian-process model of a hybrid's correction to the bands, 3 runs: 2 to 4 s each on 4 vCPUs (AMD EPYC), summing to 9 s.", "HSE06+SOC single point with band energies, 2 runs (7 atoms, 75 k-points, light settings): 44 s (bands at 24 k-points) and 52 s (bands at 19 k-points) on 16 vCPUs (AMD EPYC).", "BoltzTraP2, band interpolation and Boltzmann transport (7 atoms, 18 bands, 229 irreducible k-points): 12 s on 4 vCPUs (AMD EPYC).", "BoltzTraP2, band interpolation and search for valleys (7 atoms, 18 bands, 229 irreducible k-points): 5 s on 4 vCPUs (AMD EPYC).", "Together these used 37 vCPU-minutes."]}}